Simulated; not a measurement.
{"subject": "a clean grain boundary", "material": "Cu (fcc)", "boundary": "Σ11 (113)[1-10] symmetric tilt boundary", "method": "Plane-wave PAW DFT in our DFT code, at 0 K, without vibrations or spin–orbit coupling. The cell is a periodic bicrystal of 22 atoms, with two equivalent boundaries about 12 Å apart. r²SCAN relaxed its atoms (to 0.01 eV/Å, from a shaken start in place of the program's test for saddles) and its third vector, with the other two held at r²SCAN's bulk lattice. The boundary's energy is the bicrystal's excess over the perfect crystal, on the same k-points in the plane. The work of separation is the energy to part one boundary into two faces in the same repeat, so it has no plastic work and no larger reconstruction. The faces are as the cut leaves them, and may keep part of the boundary. r²SCAN relaxed the faces on a coarser mesh, and their energy is on the bicrystal's. The values in PBEsol and RPBE are single points on r²SCAN's structures, scaled evenly to each method's own bulk volume. The bicrystal's mesh has 306 k-points, a Gaussian smearing of 0.15 eV is extrapolated to none, and the smooth cutoff's middle is 450 eV in r²SCAN, 450 eV in PBEsol and 450 eV in RPBE. The search for lower electronic states was on for these energies.", "search": "Potentials only proposed the structures. 2,376 trials, many with annealing, varied the grains' slide and the boundary's number of atoms, in repeats of up to 8 coincidence cells. Most ran on the learned potential NEP89, and the learned potential PET-MAD ranked the best. The first two searches, which were independent, ended on the same energy. r²SCAN relaxed 2 candidates, and this is the lowest that ended soundly, or the simplest within 0.003 J/m² plus 0.7% of it. The cut is the weakest that the potential found among 9 flat and wavy ones.", "lab_check": "This sort missed its lab check, of clean boundaries in metals. The median of three of our higher-energy boundaries stood for a polycrystal. The energies were measured hot, and ours are at 0 K. Works of separation are unchecked.", "our_tests": "These are of samples from all our crystals. Of 62 boundaries searched again, about three times as long and from other seeds, 4 fell by 3 to 5% in energy and no other by over 1%. In 30, grains 1.7 times as thick changed the energy by 1.3% on average (at most 6.5%), and the excess volume by 0.03 Å (10% of its mean). Relaxing 13 again, with no symmetry and the program's own tolerances and test for saddles, left 12 within 0.5%, while one grain of the other transformed. On six, VASP's r²SCAN was within 3% of our DFT code's in the work of separation, and in the energy within 4%, or 0.003 J/m² for a twin of 0.02.", "geometry": {"relation": "The upper grain is the lower one turned by 180° about the boundary's normal.", "disorientation_deg": 50.5, "lower_grain's_directions": {"x": "[1-10]", "y": "[33-2]"}, "r²SCAN_lattice_constants_A": [3.576, 3.576, 3.576], "in_series": ["symmetric tilt about [1-10], at 50.5° (the tilt angle, which is 0° on (001))", "symmetric tilt about [11-2], at 63.0° (the tilt angle, which is 0° on (1-10))", "the misorientation of the (113) twin, on other planes through [1-10], at 0.0° (the plane's inclination to (113))"]}, "boundary_energy_J_m2": {"r²SCAN": 0.348, "PBEsol": 0.361, "RPBE": 0.282}, "work_of_separation_J_m2": {"r²SCAN": 3.36, "PBEsol": 3.52, "RPBE": 2.4}, "agreement": "The methods agree on the sign of the boundary's energy, and span 23% of r²SCAN's value. The methods agree on the sign of the work of separation, and span 33% of r²SCAN's value.", "r²SCAN_form": {"about": "A bond joins atoms within 3.05 Å. An atom is disturbed if its nearest shells, of twelve or more atoms, lie, as a root mean square, over a tenth of the shortest bond from their places in either grain. A hole's radius is the distance from its middle to the nearest nucleus. Counts are for one boundary.", "excess_volume_A3_per_A2": 0.14, "repeat_in_coincidence_cells": 1, "repeat's_area_A2": 10.6, "the_boundary's_plane_is": "a mirror", "disturbed_atoms_per_nm2": 28.3, "net_bonds_missing_per_nm2": 9.4, "bonds_cut_in_separation_per_nm2": 56.6, "shortest_distances_A": {"bicrystal": {"Cu–Cu": 2.39}, "bulk": {"Cu–Cu": 2.53}}, "roomiest_hole's_radius_A": {"bicrystal": 1.92, "bulk": 1.79}}, "r²SCAN_sites": {"about": "The 2 most disturbed of the boundary's unlike sites, and then the bulk's.", "columns": ["element", "height_over_the_boundary_A", "in_each_repeat", "bonds", "shortest_bond_A", "mean_bond_A", "voronoi_volume_A3", "bader_charge_e"], "rows": [["Cu", 0.0, 1, 12, 2.53, 2.57, 12.1, 0.01], ["Cu", 1.19, 2, 11, 2.39, 2.52, 11.8, 0.0], ["Cu", "bulk", null, 12, 2.53, 2.53, 11.4, 0.0]]}, "r²SCAN_structure": {"about": "The relaxed bicrystal, in Cartesian Å. One boundary lies at z = 12.00, and the other at about 0.", "cell": [[2.528, 0.0, 0.0], [1.264, 4.193, 0.0], [0.0, 0.0, 24.006]], "atoms": ["Cu 3.16 2.11 0.00", "Cu 1.90 0.20 1.19", "Cu 1.90 2.47 2.20", "Cu 0.63 0.57 3.33", "Cu 3.16 2.85 4.37", "Cu 1.90 0.95 5.47", "Cu 1.90 3.24 6.53", "Cu 0.63 1.34 7.63", "Cu 3.16 3.62 8.68", "Cu 1.90 1.72 9.80", "Cu 1.90 4.00 10.81", "Cu 0.63 2.08 12.00", "Cu 1.90 4.00 13.20", "Cu 1.90 1.72 14.21", "Cu 3.16 3.62 15.33", "Cu 0.63 1.34 16.38", "Cu 1.90 3.24 17.48", "Cu 1.90 0.95 18.53", "Cu 3.16 2.85 19.63", "Cu 0.63 0.57 20.68", "Cu 1.90 2.47 21.80", "Cu 1.90 0.20 22.81"]}, "run_times": ["search for the boundary's low forms, on the learned potential NEP89 (in LAMMPS) and the learned potential PET-MAD, 2 runs: 499 to 535 s each on 16 vCPUs (AMD EPYC).", "r²SCAN relaxation of the bulk, in our DFT code (1 atoms): 13 s on 16 vCPUs (AMD EPYC).", "r²SCAN relaxation of one form of the boundary, with single points of it and of the perfect crystal, in our DFT code, 2 runs (22 atoms): 52 to 73 s each on 8 vCPUs (AMD EPYC).", "search for the boundary's lowest vacancy and self-interstitial, on the search's potentials (176 atoms): 69 s on 16 vCPUs (Intel Xeon).", "r²SCAN relaxation of the boundary's supercell, in our DFT code, 2 runs (176 atoms): 32 to 105 s each on 16 vCPUs (AMD EPYC).", "search for the weakest cut, on the learned potential PET-MAD (22 atoms): 23 s on 16 vCPUs (AMD EPYC).", "r²SCAN relaxation and single point of the cleaved cell, in our DFT code (22 atoms): 300 s on 8 vCPUs (AMD EPYC).", "r²SCAN single points of the bicrystal and the perfect crystal, in our DFT code (22 atoms): 170 s on 8 vCPUs (AMD EPYC).", "PBEsol relaxation of the bulk, in our DFT code (1 atoms): 12 s on 16 vCPUs (AMD EPYC).", "PBEsol single points of the bicrystal and the perfect crystal, in our DFT code (22 atoms): 78 s on 8 vCPUs (AMD EPYC).", "PBEsol single point of the cleaved cell, in our DFT code (22 atoms): 115 s on 8 vCPUs (AMD EPYC).", "RPBE relaxation of the bulk, in our DFT code (1 atoms): 13 s on 16 vCPUs (AMD EPYC).", "RPBE single points of the bicrystal and the perfect crystal, in our DFT code (22 atoms): 88 s on 8 vCPUs (AMD EPYC).", "RPBE single point of the cleaved cell, in our DFT code (22 atoms): 136 s on 8 vCPUs (AMD EPYC)."]}